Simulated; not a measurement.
{"formula": "Ag2CdSiSe3S", "space_group": "Cm", "property": "surface energy and band edges", "of": {"face": "(0 1 0)", "termination": "AgSe, with CdSiSeS at 1.84 Å beneath it as cut"}, "method": {"name": "r²SCAN+rVV10 on a slab", "program": "dft"}, "notes": ["The cut breaks 8.4 Ag–Se (2.62 to 2.65 Å) and 4.2 Cd–Se (2.66 Å) bonds per nm², for the two new faces together.", "The slab is bare and stoichiometric. A learned potential (PET-OMat) chose its cut and starting positions, from which r²SCAN+rVV10 relaxed it.", "The remaining notes are on the crystal's structure and ground state.", "r²SCAN+rVV10 puts Cu's and Ag's filled d levels too high, so such a compound's gap is typically 0.6 to 1.1 eV too narrow, and can close."], "caution": "Some of these results are doubtful; see the notes after them.", "values": {"surface_energy_J_per_m2": null, "ionisation_energy_eV": null, "electron_affinity_eV": null}, "structure": {"cell": {"a": 8.05, "b": 8.149, "c": 7.134, "beta": 123.69}, "sites": [["Ag", "4b", 0, 0.2303, 0], ["Cd", "2a", 0.5122, 0, 0.4839], ["Si", "2a", 1.0114, 0, 0.4836], ["Se", "2a", 0.6703, 0, 0.2408], ["Se", "4b", 0.1157, 0.2221, 0.7178], ["S", "2a", 0.1257, 0, 0.2758]], "relaxed_in": "r²SCAN+rVV10", "starting_structure": "a calculated one from the Open Quantum Materials Database", "slab": {"atoms": 24, "thickness_A": 12.2, "surface_cell": {"a": 7.13, "b": 7.21, "gamma": 111.7}}}, "ground_state": {"method": "r²SCAN+rVV10", "program": "dft", "energy_above_hull_meV_per_atom": 43, "magnetic_order": "none"}, "notes_on_the_results": {"notes": ["More than 3.5 Å below the face, neighbouring atoms move 0.5 Å against each other as the slab relaxes, so it may no longer be a piece of this crystal. So its figures are unreliable, and none is given as a value."], "on_the_method": {"known_error": "None applies, since it gives no value."}}, "run_times": {"this_property": ["The learned potential PET-OMat, first guess at the structure, which DFT may not use (8 atoms): 9 s on 4 vCPUs (Intel Xeon).", "The learned potential PET-OMat, screening and relaxations of candidate slabs, 3 runs (at most 128 atoms): from 47 s (1 face) to 2.9 min (13 faces) on 16 vCPUs, summing to 4.9 min.", "r²SCAN+rVV10 single point, 11 runs: from 21 s (24 atoms, 9 k-points, cell with vacuum) to 4.4 min (64 atoms, 40 k-points, cell with vacuum) on 16 vCPUs (AMD EPYC), summing to 15 min.", "r²SCAN+rVV10 single point, 2 runs (8 atoms): 22 s (150 k-points) and 28 s (144 k-points) on 4 vCPUs (AMD EPYC).", "r²SCAN+rVV10 relaxation in a fixed cell, 5 runs (cell with vacuum): from 45 s (24 atoms, 16 k-points, 5 steps) to 3.9 min (64 atoms, 12 k-points, 8 steps) on 16 vCPUs (AMD EPYC), summing to 9.3 min.", "r²SCAN+rVV10 single point with band energies, 2 runs (cell with vacuum): 2.1 min (32 atoms, 25 k-points, bands at 38 k-points) and 3.1 min (64 atoms, 12 k-points, bands at 17 k-points) on 16 vCPUs (AMD EPYC).", "r²SCAN+rVV10 single point with band energies, 2 runs (8 atoms, bands at 1 k-point): 15 s (75 k-points) and 17 s (100 k-points) on 4 vCPUs (AMD EPYC).", "HSE06 single point with band energies (8 atoms, 75 k-points, bands at 2 k-points): 45 s on 16 vCPUs (AMD EPYC).", "HSE06 single point (24 atoms, 9 k-points, cell with vacuum): 14 min on 16 vCPUs (AMD EPYC).", "Together these used 13 vCPU-hours.", "These runs were for 3 cuts of its faces together."]}}